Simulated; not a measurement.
{"material": "amorphous SiO₂/largely crystalline HfO₂ with an oxide layer of 50% Be and 50% Ra", "family": "dipole layers between amorphous silica and largely crystalline hafnia", "design": {"dopant": "Ra", "codopant": "Be", "share": 50}, "added_cations_1e14_per_cm2": {"Be": 3.63, "Ra": 3.63}, "method": "Learned potentials made this structure. NEP89 quenched the two films, and PET-MAD relaxed them, and then, with every mass set to 25 u, melted the middle of the stack at 5000 K, held it at 3200 K for 4.5 ps, cooled it to 1400 K in 9 ps and then to 100 K, and relaxed it. r²SCAN at 500 eV (PAW, Γ point, dipole correction) then relaxed it for up to 12 steps, towards 0.12 eV/Å. Atoms tagged 0 stayed where the potentials put them, and those tagged 2 moved as one body. The undoped stacks' and crystalline oxides' values were calculated beforehand in the DFT code, with the same PAW files. A threshold shift is the vacuum step of a blank, which is the same stack with a layer of HfO₂, less this stack's.", "check_against_measurements": "This method missed its check: for six elements, differences between mean shifts were 0.32 V off, where 0.25 was allowed and predicting no change gives 0.44. That supports a large change's direction, and not its size. The other quantities are unchecked. No measured shift was compared for Be. No measured shift was compared for Ra.", "limits": "There is no silicon channel, gate metal or fixed charge, and the layer was put at the interface by hand. The potentials have no explicit long-range electrostatics. PET-MAD's energies favour large dipoles more than r²SCAN's do, so it probably exaggerates differences between layers. The slab's free faces can set its gap. The melt's height is fixed by an assumed volume for each oxide, which the added thickness mostly repeats.", "note": "This is one small glass. Its step scatters from glass to glass by 0.6 to 1.2 V, depending on the layer, so only the mean of many is a prediction. A state's shares are as the DFT code divides it among the atoms, and another division would give other shares.", "zero_of_the_shifts": "The blank only adds HfO₂ to HfO₂, which should shift nothing, yet its vacuum step lies 0.26 ± 0.05 V from that of the stack with no layer, for an unknown cause. So the zero of these shifts is unsure by about that much, and those from the blank were mostly more negative than the measured ones.", "threshold_shift_of_all_cells_V": {"mean": -0.628, "standard_error": 0.077, "cells": 128, "mean_from_the_stack_with_no_layer": -0.363}, "r2SCAN": {"vacuum_step_hafnia_less_silica_eV": -1.983, "slab_gap_eV": 3.901, "highest_filled_state_shares": {"Si": 0.01, "O": 0.93, "Hf": 0.0, "Ra": 0.01, "Be": 0.05}, "lowest_empty_state_shares": {"Si": 0.0, "O": 0.45, "Hf": 0.55, "Ra": 0.0, "Be": 0.0}, "threshold_shift_V": 0.587, "largest_force_left_eV_per_angstrom": 0.099, "dopants": {"Be": {"effective_coordination_number": 3.18, "oxygen_bond_angstrom": 1.562, "share_of_its_oxygens_on_Si": 0.55, "share_of_its_oxygens_on_Hf": 0.45}, "Ra": {"effective_coordination_number": 6.52, "oxygen_bond_angstrom": 2.852, "share_of_its_oxygens_on_Si": 0.35, "share_of_its_oxygens_on_Hf": 0.81}}, "Si_O_Si_bridges": 42, "oxygens_on_one_Si": 12, "O_O_bonds": 0}, "structure_from_the_learned_potentials": {"cell_angstrom": [10.5, 10.5, 29.0], "elements": "Si O O Si O O O O O O O O O O Si O O O O Si O Si O Si O O O Si O O Si O Si Si O O O O O Si O O Si Si Si Si Si O O O O O O Si Si O O O Si Si Si Si O O O O O O Si Si O O O O Hf O O Hf Hf O O Hf O O O O O Hf Hf O O Hf Hf O O Hf O O O O O Hf O O O Hf Hf Hf O O Hf O O O Hf O O O O O O O O Hf O Hf Hf Hf Hf O O O O O O O O Hf Hf Hf Hf O O O Ra O O Ra Be Be O Ra O Be O O O O Ra Be", "tags": "1001111100110100100000001010110110011001000101000001100100111100111110012212212222211111122211212111212122211212122211221122112121112212122211111111111111111111", "positions_angstrom": [[5.544, 5.488, 10.003], [6.033, 1.217, 6.404], [3.886, 8.082, 8.72], [3.988, 4.35, 12.291], [1.215, 6.205, 11.818], [7.916, 9.598, 10.327], [10.131, 0.279, 10.106], [6.808, 4.597, 10.389], [4.447, 2.524, 8.131], [1.002, 2.716, 5.367], [2.737, 3.314, 12.341], [8.863, 5.036, 11.921], [8.086, 0.843, 8.09], [1.392, 7.802, 9.792], [3.244, 1.565, 8.66], [6.092, 9.52, 7.936], [3.385, 5.58, 13.211], [9.304, 9.105, 8.139], [6.905, 5.936, 6.133], [1.547, 9.244, 5.971], [5.449, 5.414, 8.383], [9.769, 4.477, 8.6], [0.288, 3.91, 7.5], [2.596, 6.413, 6.094], [7.999, 2.632, 11.806], [10.462, 9.365, 5.692], [1.8, 7.626, 13.883], [6.982, 0.121, 7.106], [5.34, 3.738, 12.929], [4.246, 4.836, 10.768], [2.14, 1.703, 5.982], [9.506, 7.329, 10.768], [4.983, 8.204, 11.496], [4.805, 9.402, 8.907], [7.857, 9.764, 6.038], [9.02, 3.489, 9.614], [3.42, 7.75, 11.729], [8.753, 5.523, 7.91], [1.642, 5.239, 5.496], [2.489, 1.859, 11.645], [5.622, 3.816, 6.232], [9.032, 7.354, 6.075], [8.516, 5.862, 6.346], [1.401, 9.22, 13.92], [4.952, 2.414, 6.58], [10.411, 0.309, 11.721], [9.152, 8.893, 6.504], [4.192, 6.049, 6.075], [2.104, 0.169, 5.43], [2.278, 7.878, 5.389], [9.487, 4.816, 5.485], [2.694, 2.034, 10.073], [6.46, 1.111, 13.123], [5.515, 5.344, 6.747], [2.284, 7.912, 8.472], [5.122, 9.455, 10.476], [2.138, 6.531, 7.649], [2.01, 1.713, 7.618], [8.837, 10.261, 9.184], [2.478, 6.822, 12.638], [0.441, 6.673, 10.435], [8.16, 3.936, 10.938], [3.814, 0.082, 8.498], [1.738, 9.137, 7.575], [0.261, 5.354, 9.569], [9.052, 0.399, 12.597], [5.733, 6.951, 10.736], [3.494, 0.772, 12.18], [6.01, 2.55, 13.859], [0.465, 4.179, 5.91], [3.65, 2.209, 5.633], [7.191, 3.149, 14.753], [7.256, 10.023, 23.566], [2.009, 3.012, 23.584], [4.611, 8.09, 19.546], [2.009, 10.017, 23.571], [4.452, 6.509, 23.633], [5.216, 9.989, 17.345], [5.881, 3.012, 22.092], [9.696, 3.016, 23.63], [7.256, 3.019, 23.56], [0.636, 10.017, 22.1], [9.698, 6.519, 23.623], [6.071, 2.96, 20.023], [7.126, 0.134, 17.594], [1.54, 1.331, 17.93], [8.527, 0.007, 19.718], [8.142, 2.954, 16.587], [2.825, 4.877, 19.618], [2.008, 6.519, 23.582], [4.452, 3.007, 23.628], [0.638, 3.018, 22.109], [6.821, 1.151, 19.418], [5.37, 9.856, 15.433], [10.021, 4.767, 21.814], [8.315, 7.268, 19.844], [2.045, 8.265, 21.62], [8.578, 8.294, 18.286], [9.877, 10.49, 17.595], [6.455, 3.759, 17.306], [7.293, 8.266, 21.615], [4.524, 0.014, 13.724], [10.019, 8.268, 21.808], [4.433, 5.043, 18.483], [2.048, 4.769, 21.627], [8.551, 8.267, 23.197], [3.3, 1.26, 23.205], [10.132, 1.124, 19.295], [6.153, 6.666, 20.008], [7.294, 4.775, 21.611], [2.849, 0.994, 19.427], [4.451, 10.009, 23.63], [10.246, 6.473, 19.898], [9.698, 10.017, 23.623], [8.548, 1.267, 23.194], [7.291, 1.268, 21.608], [4.707, 1.247, 18.29], [1.536, 2.308, 15.23], [10.02, 1.27, 21.81], [4.765, 1.26, 21.808], [5.774, 9.932, 19.998], [0.974, 10.273, 19.987], [4.77, 4.763, 21.817], [3.3, 8.259, 23.206], [3.11, 2.916, 19.645], [6.271, 4.659, 19.035], [8.548, 4.767, 23.197], [0.547, 0.881, 16.072], [5.882, 10.013, 22.098], [0.236, 3.027, 19.945], [5.45, 8.093, 17.789], [4.742, 1.908, 14.656], [2.044, 1.272, 21.62], [4.768, 8.261, 21.814], [9.348, 1.683, 15.531], [7.258, 6.518, 23.576], [0.318, 9.543, 15.099], [0.639, 6.518, 22.105], [5.887, 6.513, 22.102], [3.303, 4.76, 23.21], [10.016, 4.563, 18.823], [3.065, 6.899, 19.71], [0.77, 9.588, 12.438], [8.504, 2.408, 18.587], [10.463, 3.696, 13.755], [1.397, 5.038, 18.272], [5.409, 8.836, 12.921], [3.603, 3.288, 16.525], [8.498, 9.866, 18.182], [8.707, 6.543, 11.917], [8.157, 5.47, 18.926], [7.906, 9.223, 14.596], [0.89, 1.618, 11.968], [7.801, 1.258, 12.314], [3.42, 9.563, 18.647], [2.702, 10.008, 14.439], [9.566, 4.265, 16.86], [8.008, 7.746, 12.522], [1.135, 8.114, 18.144], [8.384, 8.438, 11.172]]}, "structure_after_r2SCAN": {"cell_angstrom": [10.5, 10.5, 29.0], "elements": "Si O O Si O O O O O O O O O O Si O O O O Si O Si O Si O O O Si O O Si O Si Si O O O O O Si O O Si Si Si Si Si O O O O O O Si Si O O O Si Si Si Si O O O O O O Si Si O O O O Hf O O Hf Hf O O Hf O O O O O Hf Hf O O Hf Hf O O Hf O O O O O Hf O O O Hf Hf Hf O O Hf O O O Hf O O O O O O O O Hf O Hf Hf Hf Hf O O O O O O O O Hf Hf Hf Hf O O O Ra O O Ra Be Be O Ra O Be O O O O Ra Be", "tags": "1001111100110100100000001010110110011001000101000001100100111100111110012212212222211111122211212111212122211212122211221122112121112212122211111111111111111111", "positions_angstrom": [[5.504, 5.433, 10.005], [6.033, 1.217, 6.404], [3.886, 8.082, 8.72], [3.954, 4.291, 12.271], [1.219, 6.173, 11.782], [7.916, 9.576, 10.326], [10.111, 0.268, 10.106], [6.754, 4.513, 10.37], [4.447, 2.524, 8.131], [1.002, 2.716, 5.367], [2.712, 3.251, 12.366], [8.817, 4.98, 11.898], [8.086, 0.843, 8.09], [1.377, 7.8, 9.778], [3.244, 1.565, 8.66], [6.092, 9.52, 7.936], [3.42, 5.559, 13.16], [9.304, 9.105, 8.139], [6.905, 5.936, 6.133], [1.547, 9.244, 5.971], [5.449, 5.414, 8.383], [9.769, 4.477, 8.6], [0.288, 3.91, 7.5], [2.596, 6.413, 6.094], [7.971, 2.565, 11.763], [10.462, 9.365, 5.692], [1.793, 7.553, 13.856], [6.982, 0.121, 7.106], [5.306, 3.65, 12.892], [4.202, 4.756, 10.733], [2.14, 1.703, 5.982], [9.491, 7.282, 10.721], [4.961, 8.163, 11.488], [4.805, 9.402, 8.907], [7.857, 9.764, 6.038], [8.999, 3.473, 9.582], [3.391, 7.738, 11.695], [8.753, 5.523, 7.91], [1.642, 5.239, 5.496], [2.46, 1.814, 11.643], [5.622, 3.816, 6.232], [9.032, 7.354, 6.075], [8.516, 5.862, 6.346], [1.302, 9.117, 13.886], [4.952, 2.414, 6.58], [10.38, 0.253, 11.723], [9.152, 8.893, 6.504], [4.192, 6.049, 6.075], [2.104, 0.169, 5.43], [2.278, 7.878, 5.389], [9.487, 4.816, 5.485], [2.672, 2.018, 10.069], [6.416, 1.05, 13.128], [5.515, 5.344, 6.747], [2.284, 7.912, 8.472], [5.146, 9.412, 10.469], [2.138, 6.531, 7.649], [2.01, 1.713, 7.618], [8.828, 10.254, 9.184], [2.479, 6.772, 12.606], [0.446, 6.652, 10.421], [8.123, 3.889, 10.906], [3.814, 0.082, 8.498], [1.738, 9.137, 7.575], [0.273, 5.332, 9.554], [9.038, 0.41, 12.619], [5.695, 6.886, 10.749], [3.469, 0.705, 12.144], [5.915, 2.471, 13.858], [0.465, 4.179, 5.91], [3.65, 2.209, 5.633], [7.103, 3.065, 14.772], [6.742, 9.458, 23.713], [1.494, 2.447, 23.73], [4.161, 7.566, 19.636], [1.494, 9.451, 23.718], [3.938, 5.944, 23.779], [4.776, 9.454, 17.388], [5.367, 2.447, 22.239], [9.182, 2.451, 23.776], [6.742, 2.454, 23.706], [0.122, 9.452, 22.246], [9.183, 5.954, 23.77], [5.616, 2.404, 20.162], [6.665, -0.534, 17.768], [1.079, 0.802, 18.086], [8.047, -0.56, 19.867], [7.75, 2.556, 16.688], [2.411, 4.331, 19.792], [1.494, 5.954, 23.729], [3.938, 2.442, 23.774], [0.124, 2.453, 22.255], [6.338, 0.581, 19.528], [5.044, 9.657, 15.5], [9.507, 4.202, 21.961], [7.842, 6.689, 20.028], [1.53, 7.699, 21.766], [8.147, 7.7, 18.49], [9.423, 9.882, 17.73], [6.006, 3.215, 17.407], [6.779, 7.701, 21.761], [4.411, -0.058, 13.732], [9.505, 7.703, 21.955], [3.986, 4.459, 18.621], [1.533, 4.204, 21.773], [8.037, 7.702, 23.343], [2.786, 0.694, 23.352], [9.634, 0.551, 19.406], [5.687, 6.107, 20.136], [6.78, 4.209, 21.757], [2.375, 0.442, 19.564], [3.937, 9.444, 23.777], [9.786, 5.912, 20.107], [9.183, 9.452, 23.769], [8.033, 0.702, 23.34], [6.777, 0.702, 21.755], [4.294, 0.669, 18.428], [1.01, 1.903, 15.411], [9.506, 0.705, 21.956], [4.25, 0.695, 21.955], [5.288, 9.363, 20.168], [0.474, 9.728, 20.146], [4.256, 4.198, 21.964], [2.786, 7.694, 23.352], [2.662, 2.348, 19.847], [5.826, 4.087, 19.148], [8.034, 4.202, 23.344], [0.079, 0.46, 16.234], [5.368, 9.448, 22.244], [-0.258, 2.453, 20.099], [4.913, 7.543, 17.835], [4.65, 1.823, 14.65], [1.53, 0.706, 21.767], [4.254, 7.696, 21.961], [8.793, 1.116, 15.731], [6.744, 5.953, 23.722], [0.174, 9.296, 15.056], [0.124, 5.952, 22.252], [5.373, 5.948, 22.249], [2.789, 4.195, 23.357], [9.606, 4.04, 19.022], [2.662, 6.338, 19.909], [0.679, 9.482, 12.402], [8.012, 1.813, 18.664], [9.974, 3.268, 13.798], [0.972, 4.517, 18.485], [5.37, 8.802, 12.916], [3.217, 2.729, 16.67], [8.04, 9.266, 18.336], [8.676, 6.49, 11.862], [7.715, 4.897, 19.1], [7.7, 9.12, 14.562], [0.874, 1.54, 11.981], [7.742, 1.189, 12.295], [2.95, 9.026, 18.798], [2.565, 9.979, 14.354], [9.194, 3.788, 17.061], [7.979, 7.682, 12.464], [0.642, 7.591, 18.397], [8.368, 8.38, 11.14]]}, "run_times": ["melt and quench of 2 cells with the learned potential PET-MAD, 64 runs (160 atoms): 2,158 to 6,108 s each on 4 vCPUs (AMD EPYC, Intel Xeon).", "r²SCAN relaxation, 128 runs (160 atoms): 242 to 1,417 s each on 16 vCPUs (AMD EPYC, Intel Xeon).", "HSE06 single point, 4 runs (160 atoms): 644 to 973 s each on 16 vCPUs (AMD EPYC, Intel Xeon)."]}